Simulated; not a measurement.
{"formula": "AgGaS2", "space_group": "I-42d", "property": "relaxed structure and formation energy", "method": {"name": "r²SCAN", "program": "dft", "known_error": "On compounds other than oxides and halides in our tests, it missed measured formation enthalpies by 0.06 eV per atom and volumes by 1.6% on average. Its competing phases and elements may have used one too. Put on one zero, their energies agreed within 0.13 meV per atom in nine of ten, but about one magnetic run in fifty ended in another state."}, "notes": ["A learned potential took the relaxation's first steps, and DFT finished it. No distortion of lower symmetry was looked for, except any that an order of spins or orbitals brings, so the crystal may be unstable against one.", "The hull is built from a list of measured and predicted phases of these elements, in the same method. Most of those were relaxed by a learned potential and then loosely by DFT, which in a few left the potential's cell as it was.", "In our tests the cohesive energies of 22 transition metals missed by 0.4 eV per atom on average, and a compound carries its elements' errors in proportion.", "The formation energy is relative to fcc Ag, α-Ga and orthorhombic S₈.", "r²SCAN puts Cu's and Ag's filled d levels too high, so such a compound's gap is typically 0.6 to 1.1 eV too narrow, and can close."], "values": {"formation_energy_eV_per_atom": -0.634, "energy_above_hull_meV_per_atom": 0, "cohesive_energy_eV_per_atom": 3.54, "band_gap_eV": 1.57, "gap_is_direct": true, "least_direct_gap_eV": 1.57, "density_g_per_cm3": 4.66, "volume_Å3_per_atom": 21.52, "magnetic_order": "none", "dimensions_of_bonding": 3, "is_polar": false, "nearest_neighbours_Å": {"Ga–S": 2.29, "Ag–S": 2.56}, "neighbours": {"Ag": "4 S at 2.56 Å [AgS₄ tetrahedron, angles 105 to 119°]", "Ga": "4 S at 2.29 Å [GaS₄ tetrahedron]", "S": "2 Ga at 2.29 Å (116° apart) and 2 Ag at 2.56 Å"}, "shortest_distances_of_other_pairs_Å": {"Ag–Ag": 3.88, "Ag–Ga": 3.88, "Ga–Ga": 3.88}, "lowest_mixture_of_other_formulas": [{"formula": "Ga2S3", "space_group": "Cc", "share_of_atoms": 0.556, "formation_energy_eV_per_atom": -0.813, "structure_is_from": "the Materials Project"}, {"formula": "Ag9GaS6", "space_group": "P1", "share_of_atoms": 0.444, "formation_energy_eV_per_atom": -0.252, "structure_is_by_analogy": true}], "energy_above_that_mixture_meV_per_atom": -71}, "measured": ["Measured at an unlisted temperature: a = 5.743 Å and c = 10.260 Å (Hahn et al., Zeitschrift für anorganische und allgemeine Chemie, 1953; COD 1509348). The relaxed volume is 1.7% larger. In the measured cell, the relaxed fractional coordinates put every atom within 0.06 Å of its measured place.", "The measured band gap is 2.7 eV, at 77 K, by photoluminescence excitation, on a crystal, taken here to be of the form with space group I-42d (Tsuboi et al., Japanese Journal of Applied Physics, 1999).", "The measured binding energy of the exciton is about 0.026 eV (quoted by Hsu et al., Thin Solid Films, 2002).", "The measured bulk modulus is 60 ± 8 GPa, by high-pressure x-ray diffraction (Werner et al., Physical Review B, 1981).", "The measured Debye temperature is 255 K (quoted by Toher et al., arXiv:1407.7789, 2014).", "The measured melting point is about 1269 K, by differential thermal analysis (quoted by Xing and Chen, Nanomaterials, 2025).", "The measured thermal conductivity of the lattice is 1.4 W/(m K), along c (quoted by Kurus et al., 2021).", "The measured thermal conductivity of the lattice is 1.5 W/(m K), in the basal plane (quoted by Kurus et al., 2021).", "The measured highest zone-centre phonon that isn't an LO mode is 368 cm⁻¹, a transverse E mode (quoted by Yang et al., Materials, 2018).", "The measured static permittivity is 8.41, a mean over directions (quoted by Petousis et al., Scientific Data, 2017).", "The measured electronic permittivity is 5.7, a mean over directions (quoted by Ghosh et al., arXiv:2401.16805, 2024).", "The measured refractive index is 2.295, for light of 10.5 μm polarised along c, by refraction in a prism (quoted by Durvasula and Murarka, GACIAC HB-84-01, 1984).", "The measured refractive index is 2.349, for light of 10.5 μm polarised in the basal plane, by refraction in a prism (quoted by Durvasula and Murarka, GACIAC HB-84-01, 1984).", "The measured elastic constants are C₁₁ = 86.5 GPa, C₁₂ = 56 GPa, C₁₃ = 59.6 GPa, C₃₃ = 75.1 GPa, C₄₄ = 24.9 GPa and C₆₆ = 31.4 GPa, a mean of published values (quoted by Romero et al., arXiv:1102.0819, 2011).", "A measured gap includes the effects of vibrations and of spin–orbit coupling, which usually narrow it, and an optical one is lower again by the exciton's binding. Where the gap is indirect, a value that isn't said to be direct or indirect may be the lowest direct gap.", "Measured: band gap 2.73 eV.", "Measured: band gap 2.69 eV (chalcopyrite, 300 K, direct).", "Measured: band gap 2.7 eV (300 K, thermal gap).", "Measured: band gap 2.55 eV (chalcopyrite).", "Measured: band gap 2.73 eV (chalcopyrite, 300 K).", "Measured: density 4.701 g/cm³ (tetragonal, single crystal).", "Measured: density 4.7 g/cm³.", "Measured: density 4.72 g/cm³ (chalcopyrite, X-ray).", "Measured: formation enthalpy -302.8 kJ/mol (298 K, EMF).", "Measured: formation enthalpy -302.8 kJ/mol, or -0.7846 eV/atom (298 K, EMF).", "Measured: volume 21.30 Å³/atom (diffraction).", "Measured: volume 21.15 Å³/atom (diffraction)."], "structure": {"cell": {"a": 5.756, "c": 10.391}, "sites": [["Ag", "4a", 0, 0, 0], ["Ga", "4b", 0, 0, 0.5], ["S", "8d", 0.2893, 0.25, 0.125]], "relaxed_in": "r²SCAN", "before_relaxation": {"source": "a measured one from the Crystallography Open Database", "space_group": "I-42d", "cell": {"a": 5.743, "c": 10.26}, "sites": [["Ag", "4a", 0, 0, 0], ["Ga", "4b", 0, 0, 0.5], ["S", "8d", 0.28, 0.25, 0.125]]}}, "notes_on_the_results": {"notes": ["Through its 4 S, Ag shares corners with 4 Ag (Ag–S–Ag 99°) and 8 Ga. Through its 4 S, Ga shares corners with 8 Ag and 4 Ga (Ga–S–Ga 116°).", "Another structure of this formula, one built by analogy with a form of AgInS₂, in space group Pna2_1, lies 3 meV per atom above the crystal, which counts as a tie, and has nearly the same volume.", "The relaxed crystal is itself among the listed phases, one from the Materials Project, and the Materials Project or the COD lists a sample in its space group.", "No moments survive from a start with parallel spins.", "The band gap is direct, at Γ."]}, "run_times": {"relaxation_and_ground_state": ["r²SCAN single point, 2 runs (8 atoms): 9 s (75 k-points, spin-polarised) and 10 s (245 k-points) on 4 vCPUs (AMD EPYC).", "r²SCAN relaxation (8 atoms, 75 k-points, 5 steps): 10 s on 4 vCPUs (AMD EPYC).", "r²SCAN single point with band energies, 2 runs (8 atoms, 75 k-points): 6 s (bands at 3 k-points) and 9 s (bands at 38 k-points) on 4 vCPUs (AMD EPYC).", "Together these used 2.9 vCPU-minutes."]}}